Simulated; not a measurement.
{"formula": "Ti3Pd4Sb4", "space_group": "I-42m", "property": "Mössbauer parameters", "of": {"nucleus": "121Sb"}, "method": {"name": "r²SCAN", "program": "dft", "known_error": "In our tests its isomer shifts missed 16 measured ones by 0.5 mm/s on average, and its quadrupole couplings missed 83 measured ones of various elements, three of them Sb's, by 10% in the median."}, "notes": ["The parameters are for atoms at rest. Velocities are for the γ ray of 37.13 keV. The coupling is eQVzz, for the ground level's tabulated quadrupole moment Q of −543 mb (Stone, IAEA, INDC(NDS)-0833, 2021). A site's number counts its element's sites in the structure's order.", "The isomer shift is against InSb, from the density at the nucleus by a straight line that is fitted to the measured shifts of 16 sites. In our tests that line put InSb itself at +0.47 mm/s, and not at zero. How well it ranks similar crystals hasn't been tested.", "Spin–orbit coupling is left out, which can move the gradients at and beside Sb. In our tests it moved some heavy elements' by next to nothing, and Bi's in Bi₂Se₃ by over half."], "caution": "The crystal's structure or ground state is in some doubt; see the notes after the results.", "values": {"sites": {"Sb1": {"isomer_shift_mm_per_s": 1.64, "quadrupole_coupling_mm_per_s": -1.8, "Vzz_1e21_V_per_m2": 4.11, "asymmetry": 0.21, "Vzz_axis": "at right angles to c"}, "Sb2": {"isomer_shift_mm_per_s": 1.73, "quadrupole_coupling_mm_per_s": 3.08, "Vzz_1e21_V_per_m2": -7.02, "asymmetry": 0.06, "Vzz_axis": "at right angles to c"}}, "mean_isomer_shift_mm_per_s": 1.69}, "structure": {"cell": {"a": 6.179, "c": 12.173}, "sites": [["Ti", "2a", 0, 0, 0], ["Ti", "4d", 0, 0.5, 0.25], ["Pd", "8i", 0.2358, 0.2358, 0.1293], ["Sb", "4c", 0, 0.5, 0], ["Sb", "4e", 0, 0, 0.2635]], "relaxed_in": "r²SCAN", "starting_structure": "a calculated one from the Open Quantum Materials Database"}, "ground_state": {"method": "r²SCAN", "program": "dft", "energy_above_hull_meV_per_atom": 0, "magnetic_order": "none"}, "notes_on_the_results": {"notes": ["By Löwdin's projections, Sb1's valence shell holds 1.61 s and 3.78 p electrons, of which the p orbital along the axis of Vzz holds 1.23 electrons, and the two across it 1.28 each on average; Sb2's valence shell holds 1.60 s and 3.74 p electrons, of which the p orbital along the axis of Vzz holds 1.30 electrons, and the two across it 1.22 each on average. These counts move charge from anions to cations, so they compare only between sites with like neighbours, and to about 0.03 electron. In our tests an imbalance of under 0.2 electron followed the gradient poorly. In a few test crystals an s electron was worth about −19 mm/s of shift, and a p electron +1.", "The remaining notes are on the crystal's structure and ground state.", "Without spin–orbit coupling, a narrow gap in r²SCAN of a compound of Sb, Te, Hg or Tl can be too wide as well as too narrow."]}, "run_times": {"this_property": ["r²SCAN single point with electric field gradients (11 atoms, 200 k-points): 24 s on 4 vCPUs (AMD EPYC).", "r²SCAN single point (11 atoms, 200 k-points): 36 s on 4 vCPUs (AMD EPYC).", "Together these used 4.0 vCPU-minutes."]}}